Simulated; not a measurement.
{"formula": "Ta2NiSe4S2", "space_group": "C2/m", "property": "one free layer's structure and bands, and the energy to peel it off the crystal", "method": {"name": "r²SCAN+rVV10", "program": "dft", "known_error": "In our tests its exfoliation energies lay within the wide scatter of measurements for three crystals and 35% under the one measurement for a fourth, and of gapless layers only graphene has been compared, whose work function it put 0.3 eV too low."}, "notes": ["The layer's values leave out spin–orbit coupling.", "The shortest contact between the crystal's layers is S–S.", "The layer was relaxed with about 14 Å of vacuum between its images, keeping its symmetry, and wasn't tested for distortions or unstable vibrations. Its cell is converged to about 0.3% by its stress, with any steps made between relaxations in fixed cells.", "The space group and the ground state are the bulk crystal's, as are the sizes of the errors in the later notes, though their warnings about the method hold for the layer too."], "caution": "Some of these results are doubtful; see the notes after them.", "structure": {"free_layer": {"layer_group_in_its_standard_setting": "c2/m11", "cell": {"a": 3.342, "b": 9.285, "gamma": 100.37}, "columns": ["element", "x", "y", "height_Å"], "atoms": [["Ni", 0.0, 0.0, 0.0], ["Ta", 0.3549, 0.7099, -0.416], ["Ta", 0.6451, 0.2901, 0.416], ["Se", 0.1008, 0.2015, -1.414], ["Se", 0.7577, 0.5154, -1.387], ["Se", 0.2423, 0.4846, 1.387], ["Se", 0.8992, 0.7985, 1.414], ["S", 0.9251, 0.8502, -1.702], ["S", 0.0749, 0.1498, 1.702]], "relaxed_in": "r²SCAN+rVV10"}, "bulk_crystal": {"cell": {"a": 12.385, "b": 3.34, "c": 10.044, "beta": 116.36}, "sites": [["Ni", "2a", 0, 0, 0], ["Ta", "4i", 0.3265, 0, 0.7185], ["Se", "4i", 0.0022, 0, 0.7695], ["Se", "4i", 0.3406, 0, 0.4547], ["S", "4i", 0.1965, 0, 0.1153]], "relaxed_in": "r²SCAN+rVV10", "starting_structure": "a calculated one from the Open Quantum Materials Database"}}, "values": {"exfoliation_energy_meV_per_Å2": 22.3, "exfoliation_energy_meV_per_atom": 76, "layer_band_gap_eV": 0.0, "layer_states_at_fermi_level_per_eV_per_atom": 0.17, "layer_band_overlap_eV": 0.55, "layer_work_function_eV": 5.41, "layer_magnetic_order": "none", "layer_thickness_between_outermost_nuclei_Å": 3.4, "layer_strain_when_freed_percent": {"least": -0.3, "greatest": 0.1}, "layer_spacing_in_the_crystal_Å": 6.08, "shortest_contact_between_layers_Å": 3.55}, "ground_state": {"method": "r²SCAN+rVV10", "program": "dft", "energy_above_hull_meV_per_atom": 13, "magnetic_order": "none"}, "notes_on_the_results": {"notes": ["The layer's bands overlap only slightly, and the method makes gaps too narrow, so the real layer may have one."]}, "run_times": {"this_property": ["r²SCAN+rVV10 single point, 14 runs (9 atoms): from 12 s (102 k-points, cell with vacuum) to 58 s (1,122 k-points) on 16 vCPUs (AMD EPYC), summing to 7.9 min.", "r²SCAN+rVV10 relaxation in a fixed cell, 4 runs (9 atoms, 102 k-points, cell with vacuum): from 19 s (6 steps) to 23 s (4 steps) on 16 vCPUs (AMD EPYC), summing to 85 s.", "r²SCAN+rVV10 single point with band energies, 3 runs (9 atoms, 102 k-points, cell with vacuum): from 15 s (bands at 25 k-points) to 17 s (bands at 114 k-points) on 16 vCPUs (AMD EPYC), summing to 47 s.", "Together these used 2.7 vCPU-hours."]}}